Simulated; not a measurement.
{"material": "Pt₃Sn on ZnO(0001)", "family": "contacts to zinc oxide and gallium oxide", "design": {"semiconductor": "ZnO", "face": "(0001)", "contact": "Pt3Sn"}, "name": "Pt₃Sn on ZnO(0001)", "semiconductor": "ZnO", "semiconductor_face": "(0001)", "contact": "Pt3Sn", "contact_structure": "relaxed from COD 1523555", "contact_space_group": "Pm-3m", "spin": "none, so any magnetic order is left out", "terminating_element": null, "segregated_element": null, "method": "Periodic cells of alternating semiconductor and contact, each with two interfaces and its own orientation of the contact, which takes the strain. The learned potential PET-MAD chose each cell's endings and arrangement. Our DFT code then relaxed all but the semiconductor's middle in r²SCAN (PAW, 480 eV). A barrier joins r²SCAN's Fermi level to the bulk's HSE06 band edges through the electrostatic potential in that middle, with spin–orbit coupling in the valence edge. It is the named face's, and the interface energy is the mean of that face's and the opposite one's. The interface energy is against the bulk semiconductor and the strained contact, whose strain energy is the learned potential's, at the chemical potentials given, which are in the middle of any range that is left free, and against the pure element for any added atoms. That with no reservoir has each cell at the potentials that favour it least, of those that the two crystals allow. A relaxation has settled once its forces are under 0.12 eV/Å and the next step promises under 0.03 eV, or once they are under 0.35 eV/Å and two steps have gained under 0.03 eV.", "check_against_measurements": {"summary": "This method failed its comparison with measurements on such contacts. Against published electron barriers of 28 contacts on ZnO and β-Ga₂O₃, it was 0.57 eV off (root mean square), and 0.28 eV too low on average. The difference between two contacts was 0.75 eV off, which is worse than the 0.25 eV of predicting none, as it makes barriers vary with the metal far more than measured ones do. Compounds and interface energies are unchecked. That comparison came before the search was made to favour stoichiometric faces, and a rerun of most of its cases was still worse than predicting none. The calculated gaps of ZnO and β-Ga₂O₃ are only 2.50 and 4.19 eV, against a measured 3.35 (as quoted in Allen's thesis, University of Canterbury, 2008) and 4.88 (as quoted by Mock et al., Physical Review B 96, 245205, 2017), so hole barriers are probably too low. So these values are this method's, and aren't known to be a real contact's.", "properties": {}}, "notes": ["on this polar face the barrier is rough, as the potential's slope in the semiconductor's middle is followed in a straight line to the face", "every interface is clean and at 0 K; the search lets the outer 3 to 4 Å of each crystal mix, which for a reactive metal can take up most or all of the contact, as that may be only 11 Å thick", "the search is short and can miss the lowest arrangement, and the barriers have no image lowering or band bending", "the k-mesh is shifted to leave out the zone's centre, so states at a band's very edge aren't sampled; a negative barrier means that the Fermi level lies in the band, and its size is rough", "VASP supplied the band edges' small steps from the k-mesh to the true extrema, and the spin–orbit shift", "in choosing the cells, any more or less O than a stoichiometric face has was priced at whichever end of the semiconductor's range of chemical potentials favours it least", "the search could add or remove outer atoms, so the element that meets the contact needn't be the one that usually ends this face"], "caution": "Some of these results are doubtful; see the notes after them.", "electron_barrier_eV": 0.53, "hole_barrier_eV": 1.96, "hse06_band_gap_eV": 2.5, "interface_energy_J_per_m2": 1.1, "interface_energy_with_no_reservoir_J_per_m2": 1.4, "values_are": "means over the cells", "cells_without_a_result": 0, "barrier_standard_error_eV": 0.26, "barrier_standard_error_is": "from these cells' scatter", "chemical_potentials_against_the_elements_eV": {"Zn": -1.64, "O": -1.64, "Pt": -0.28, "Sn": -0.85}, "cells": [{"contact_face": "(111)", "contact_strains_percent": [-1.5, -1.5], "area_angstrom2": 27.3, "formula": "O27Pt15Sn6Zn27", "electron_barrier_eV": 0.28, "hole_barrier_eV": 2.22, "interface_energy_J_per_m2": 1.12, "rough_electron_barrier_at_the_opposite_face_eV": -0.05, "k_mesh": [6, 6, 1], "largest_force_eV_per_angstrom": 0.055, "relaxation_settled": true, "thickest_mixed_layer_angstrom": 0.0, "contact_atoms": 21, "contact_atoms_over_3.6_angstrom_from_the_semiconductors": 16, "structure_from_the_learned_potential": {"lattice_angstrom": [[0.0, 5.61, 0.0], [-4.858, -2.805, 0.0], [-0.012, -1.877, 37.166]], "species": ["Sn", "Pt", "Pt", "Pt", "Sn", "O", "O", "O", "Zn", "Zn", "Zn", "O", "O", "O", "Zn", "Zn", "Zn", "O", "O", "O", "Zn", "Zn", "Zn", "O", "O", "O", "Zn", "Zn", "Zn", "O", "O", "O", "Zn", "Zn", "Zn", "O", "O", "O", "Zn", "Zn", "Zn", "O", "O", "O", "Zn", "Zn", "Zn", "O", "O", "O", "Zn", "Zn", "Zn", "O", "O", "O", "Zn", "Zn", "Zn", "Pt", "Pt", "Pt", "Sn", "Sn", "Pt", "Pt", "Pt", "Sn", "Pt", "Pt", "Pt", "Sn", "Pt", "Pt", "Pt"], "cartesian_positions_angstrom": [[-1.612, 0.937, -14.456], [-3.976, 2.291, -14.411], [-1.604, 3.823, -14.413], [-4.114, -0.499, -14.418], [-3.235, 3.74, -12.264], [-4.698, -2.7, -10.784], [-3.226, -0.188, -10.785], [-1.785, 2.89, -10.782], [-1.455, 4.761, -10.11], [-3.245, 1.686, -10.11], [-0.152, 1.968, -10.109], [-1.587, 4.692, -8.161], [-0.026, 1.89, -8.161], [-3.238, 1.836, -8.162], [-1.643, 2.818, -7.503], [-3.236, -0.028, -7.502], [-4.832, 2.82, -7.503], [-3.238, -0.005, -5.543], [0.006, 0.005, -5.544], [-1.625, 2.81, -5.544], [-0.004, 1.873, -4.894], [-1.615, 4.678, -4.894], [-3.239, 1.866, -4.894], [0.0, 1.87, -2.929], [-1.619, 4.675, -2.929], [-3.239, 1.87, -2.929], [-3.239, 0.0, -2.296], [0.0, 0.0, -2.296], [-1.619, 2.805, -2.296], [-3.239, 0.0, -0.316], [0.0, 0.0, -0.316], [-1.619, 2.805, -0.316], [0.0, 1.87, 0.316], [-1.619, 4.675, 0.316], [-3.239, 1.87, 0.316], [0.0, 1.87, 2.296], [-1.619, 4.675, 2.296], [-3.239, 1.87, 2.296], [-3.239, 0.0, 2.929], [0.0, 0.0, 2.929], [-1.619, 2.805, 2.929], [-3.251, -0.006, 4.908], [-0.001, 0.012, 4.908], [-1.61, 2.799, 4.908], [-0.002, 1.869, 5.574], [-1.621, 4.674, 5.499], [-3.24, 1.869, 5.5], [-1.621, -0.937, 7.478], [-3.241, 1.868, 7.478], [-0.002, 1.869, 7.577], [-0.003, 5.558, 8.126], [-3.198, 0.023, 8.126], [-1.665, 2.828, 8.126], [-1.66, 2.825, 10.113], [-3.203, 0.021, 10.114], [-0.003, 5.563, 10.114], [-4.861, -0.937, 10.342], [-3.243, 1.867, 10.945], [-1.623, 4.671, 10.979], [-2.514, 3.306, 13.196], [-2.355, 0.517, 13.199], [0.012, 4.579, 13.2], [-0.001, 1.867, 13.376], [-1.619, 4.671, 15.532], [-1.624, 1.898, 15.666], [-4.074, 3.247, 15.668], [-4.019, 0.45, 15.669], [-3.24, 1.866, 18.022], [-0.817, 3.27, 17.99], [-0.815, 0.457, 17.991], [-3.239, -0.938, 17.994], [-0.001, 1.868, 20.368], [-2.394, 0.478, 20.344], [-2.463, 3.292, 20.344], [-0.009, 4.631, 20.341]]}, "structure_relaxed_in_r2scan": {"lattice_angstrom": [[0.0, 5.61, 0.0], [-4.858, -2.805, 0.0], [-0.032, -1.915, 37.238]], "species": ["Sn", "Pt", "Pt", "Pt", "Sn", "O", "O", "O", "Zn", "Zn", "Zn", "O", "O", "O", "Zn", "Zn", "Zn", "O", "O", "O", "Zn", "Zn", "Zn", "O", "O", "O", "Zn", "Zn", "Zn", "O", "O", "O", "Zn", "Zn", "Zn", "O", "O", "O", "Zn", "Zn", "Zn", "O", "O", "O", "Zn", "Zn", "Zn", "O", "O", "O", "Zn", "Zn", "Zn", "O", "O", "O", "Zn", "Zn", "Zn", "Pt", "Pt", "Pt", "Sn", "Sn", "Pt", "Pt", "Pt", "Sn", "Pt", "Pt", "Pt", "Sn", "Pt", "Pt", "Pt"], "cartesian_positions_angstrom": [[-1.616, 0.935, -14.491], [-3.934, 2.289, -14.437], [-1.628, 3.856, -14.435], [-4.141, -0.535, -14.437], [-3.239, 3.737, -12.262], [-4.708, -2.703, -10.754], [-3.225, -0.183, -10.754], [-1.784, 2.883, -10.755], [-1.46, 4.753, -10.107], [-3.25, 1.69, -10.106], [-0.149, 1.968, -10.107], [-1.589, 4.689, -8.142], [-0.028, 1.888, -8.143], [-3.241, 1.836, -8.142], [-1.645, 2.817, -7.507], [-3.237, -0.03, -7.507], [-4.834, 2.82, -7.507], [-3.238, -0.007, -5.535], [0.005, 0.003, -5.535], [-1.625, 2.807, -5.536], [-0.004, 1.873, -4.902], [-1.615, 4.677, -4.902], [-3.239, 1.864, -4.902], [0.0, 1.87, -2.929], [-1.619, 4.675, -2.929], [-3.239, 1.87, -2.929], [-3.239, 0.0, -2.296], [0.0, 0.0, -2.296], [-1.619, 2.805, -2.296], [-3.239, 0.0, -0.316], [0.0, 0.0, -0.316], [-1.619, 2.805, -0.316], [0.0, 1.87, 0.316], [-1.619, 4.675, 0.316], [-3.239, 1.87, 0.316], [0.0, 1.87, 2.296], [-1.619, 4.675, 2.296], [-3.239, 1.87, 2.296], [-3.239, 0.0, 2.929], [0.0, 0.0, 2.929], [-1.619, 2.805, 2.929], [-3.251, -0.006, 4.904], [0.001, 0.017, 4.904], [-1.605, 2.799, 4.904], [0.001, 1.872, 5.586], [-1.618, 4.677, 5.504], [-3.238, 1.872, 5.503], [-1.617, -0.931, 7.471], [-3.236, 1.874, 7.471], [0.003, 1.874, 7.583], [0.002, 5.556, 8.139], [-3.187, 0.033, 8.141], [-1.667, 2.837, 8.14], [-1.654, 2.831, 10.114], [-3.198, 0.03, 10.115], [0.007, 5.57, 10.112], [-4.854, -0.93, 10.338], [-3.234, 1.877, 10.966], [-1.613, 4.683, 11.012], [-2.515, 3.361, 13.19], [-2.311, 0.535, 13.194], [0.0, 4.581, 13.2], [0.013, 1.893, 13.342], [-1.609, 4.684, 15.607], [-1.621, 1.942, 15.636], [-4.082, 3.245, 15.644], [-3.979, 0.458, 15.655], [-3.25, 1.852, 18.017], [-0.828, 3.246, 17.993], [-0.814, 0.448, 17.989], [-3.256, -0.95, 17.992], [-0.031, 1.828, 20.477], [-2.406, 0.458, 20.331], [-2.512, 3.267, 20.338], [-0.026, 4.568, 20.34]]}}, {"contact_face": "(100)", "contact_strains_percent": [-1.5, -5.2], "area_angstrom2": 45.4, "formula": "O45Pt32Sn13Zn45", "electron_barrier_eV": 0.79, "hole_barrier_eV": 1.71, "interface_energy_J_per_m2": 1.08, "rough_electron_barrier_at_the_opposite_face_eV": -0.27, "k_mesh": [6, 4, 1], "largest_force_eV_per_angstrom": 0.078, "relaxation_settled": true, "thickest_mixed_layer_angstrom": 0.0, "contact_atoms": 45, "contact_atoms_over_3.6_angstrom_from_the_semiconductors": 35, "structure_from_the_learned_potential": {"lattice_angstrom": [[0.0, 5.61, 0.0], [-8.097, -2.805, 0.0], [2.269, -0.755, 40.518]], "species": ["Pt", "Pt", "Pt", "Pt", "Pt", "Pt", "Sn", "Sn", "Sn", "Pt", "O", "O", "O", "O", "O", "Zn", "Zn", "Zn", "Zn", "Zn", "O", "O", "O", "O", "O", "Zn", "Zn", "Zn", "Zn", "Zn", "O", "O", "O", "O", "O", "Zn", "Zn", "Zn", "Zn", "Zn", "O", "O", "O", "O", "O", "Zn", "Zn", "Zn", "Zn", "Zn", "O", "O", "O", "O", "O", "Zn", "Zn", "Zn", "Zn", "Zn", "O", "O", "O", "O", "O", "Zn", "Zn", "Zn", "Zn", "Zn", "O", "O", "O", "O", "O", "Zn", "Zn", "Zn", "Zn", "Zn", "O", "O", "O", "O", "O", "Zn", "Zn", "Zn", "Zn", "Zn", "Zn", "O", "O", "O", "O", "O", "Zn", "Zn", "Zn", "Zn", "Sn", "Pt", "Pt", "Pt", "Pt", "Pt", "Pt", "Pt", "Sn", "Sn", "Sn", "Pt", "Pt", "Pt", "Pt", "Pt", "Pt", "Sn", "Sn", "Sn", "Pt", "Pt", "Pt", "Pt", "Pt", "Pt", "Pt", "Pt", "Pt", "Sn", "Sn", "Sn", "Pt", "Pt", "Pt"], "cartesian_positions_angstrom": [[-1.353, 4.24, -14.844], [-6.758, 1.43, -14.844], [-1.352, 1.48, -14.784], [-6.758, -1.33, -14.797], [-4.056, 1.426, -14.648], [-4.055, -1.377, -14.649], [-2.709, 0.019, -12.89], [-5.396, 2.826, -12.89], [-0.008, 2.834, -12.727], [-0.003, -0.019, -12.752], [-3.239, 0.001, -10.823], [-4.855, 2.805, -10.824], [-1.495, 2.797, -10.859], [-6.597, -0.01, -10.856], [-8.094, 2.796, -10.562], [-3.152, 1.929, -10.222], [-4.943, -0.878, -10.22], [-1.617, 4.604, -10.094], [-6.476, 1.797, -10.093], [-8.094, -0.971, -9.952], [-3.229, 1.884, -8.248], [-4.864, -0.921, -8.246], [-1.639, 4.663, -8.136], [-6.455, 1.858, -8.135], [0.001, 1.865, -8.028], [-3.259, 0.022, -7.549], [-4.836, 2.827, -7.549], [0.001, 5.568, -7.484], [-6.446, -0.005, -7.471], [-1.65, 2.8, -7.471], [-6.465, 0.0, -5.52], [-3.246, 0.007, -5.58], [-4.851, 2.812, -5.58], [-0.0, -0.008, -5.523], [-1.632, 2.805, -5.52], [-0.0, 1.869, -4.898], [-4.845, -0.941, -4.894], [-6.465, 1.877, -4.896], [-1.632, 4.682, -4.896], [-3.252, 1.864, -4.894], [0.0, 1.87, -2.929], [-4.858, -0.935, -2.929], [-6.478, 1.87, -2.929], [-1.619, 4.675, -2.929], [-3.239, 1.87, -2.929], [-6.478, 0.0, -2.296], [-3.239, 0.0, -2.296], [-4.858, 2.805, -2.296], [0.0, 0.0, -2.296], [-1.619, 2.805, -2.296], [-6.478, 0.0, -0.316], [-3.239, 0.0, -0.316], [-4.858, 2.805, -0.316], [0.0, 0.0, -0.316], [-1.619, 2.805, -0.316], [0.0, 1.87, 0.316], [-4.858, -0.935, 0.316], [-6.478, 1.87, 0.316], [-1.619, 4.675, 0.316], [-3.239, 1.87, 0.316], [0.0, 1.87, 2.296], [-4.858, -0.935, 2.296], [-6.478, 1.87, 2.296], [-1.619, 4.675, 2.296], [-3.239, 1.87, 2.296], [-6.478, 0.0, 2.929], [-3.239, 0.0, 2.929], [-4.858, 2.805, 2.929], [0.0, 0.0, 2.929], [-1.619, 2.805, 2.929], [-6.472, -0.003, 4.915], [-3.24, -0.009, 4.922], [-4.858, 2.815, 4.919], [-0.001, 0.002, 4.898], [-1.608, 2.809, 4.9], [-0.0, 1.862, 5.53], [-4.863, -0.93, 5.565], [-6.488, 1.871, 5.515], [-1.604, 4.671, 5.534], [-3.226, 1.875, 5.499], [-3.201, 1.886, 7.48], [-6.504, 1.875, 7.495], [-0.016, 1.848, 7.503], [-1.571, 4.671, 7.513], [-4.874, -0.925, 7.586], [-3.177, 0.017, 8.059], [-4.854, 2.737, 8.058], [-6.561, 0.03, 8.127], [-1.596, 2.814, 8.167], [-8.084, -2.787, 8.223], [-4.906, -0.958, 10.214], [-4.827, 2.731, 10.052], [-3.205, -0.013, 10.048], [-6.549, 0.025, 10.132], [-1.557, 2.824, 10.137], [-8.052, -2.766, 10.202], [-3.14, 1.854, 10.791], [-1.566, 4.694, 10.86], [-6.449, 1.889, 10.922], [-8.113, -0.922, 11.077], [-4.116, -0.802, 12.873], [-4.544, 1.931, 12.961], [-1.8, 3.406, 13.197], [-1.754, 0.695, 13.09], [-6.807, -2.128, 13.233], [-6.966, 0.655, 13.248], [-0.504, 2.011, 15.296], [-3.104, -0.706, 15.365], [-0.286, 4.891, 15.026], [-3.239, 2.067, 15.255], [-5.882, -0.721, 15.397], [-1.773, 3.492, 17.386], [-7.188, -2.05, 17.368], [-4.499, 0.676, 17.327], [-4.48, 3.442, 17.283], [-1.777, 0.694, 17.422], [-7.212, 0.831, 17.16], [-3.128, 2.09, 19.424], [-0.435, 4.917, 19.448], [-5.835, -0.708, 19.39], [-3.115, -0.721, 19.481], [-0.438, 2.148, 19.496], [-5.842, 2.07, 19.382], [-1.787, 3.493, 21.597], [-7.183, -2.105, 21.487], [-4.481, 0.693, 21.507], [-4.482, 3.498, 21.489], [-1.785, 0.69, 21.589], [-7.183, 0.7, 21.539], [-3.138, 2.089, 23.668], [-0.426, 4.897, 23.666], [-5.829, -0.7, 23.6], [-3.12, -0.724, 23.64], [-0.445, 2.076, 23.645], [-5.828, 2.133, 23.54]]}, "structure_relaxed_in_r2scan": {"lattice_angstrom": [[0.0, 5.61, 0.0], [-8.097, -2.805, 0.0], [2.275, -0.74, 40.53]], "species": ["Pt", "Pt", "Pt", "Pt", "Pt", "Pt", "Sn", "Sn", "Sn", "Pt", "O", "O", "O", "O", "O", "Zn", "Zn", "Zn", "Zn", "Zn", "O", "O", "O", "O", "O", "Zn", "Zn", "Zn", "Zn", "Zn", "O", "O", "O", "O", "O", "Zn", "Zn", "Zn", "Zn", "Zn", "O", "O", "O", "O", "O", "Zn", "Zn", "Zn", "Zn", "Zn", "O", "O", "O", "O", "O", "Zn", "Zn", "Zn", "Zn", "Zn", "O", "O", "O", "O", "O", "Zn", "Zn", "Zn", "Zn", "Zn", "O", "O", "O", "O", "O", "Zn", "Zn", "Zn", "Zn", "Zn", "O", "O", "O", "O", "O", "Zn", "Zn", "Zn", "Zn", "Zn", "Zn", "O", "O", "O", "O", "O", "Zn", "Zn", "Zn", "Zn", "Sn", "Pt", "Pt", "Pt", "Pt", "Pt", "Pt", "Pt", "Sn", "Sn", "Sn", "Pt", "Pt", "Pt", "Pt", "Pt", "Pt", "Sn", "Sn", "Sn", "Pt", "Pt", "Pt", "Pt", "Pt", "Pt", "Pt", "Pt", "Pt", "Sn", "Sn", "Sn", "Pt", "Pt", "Pt"], "cartesian_positions_angstrom": [[-1.349, 4.221, -14.833], [-6.753, 1.432, -14.844], [-1.347, 1.461, -14.794], [-6.759, -1.329, -14.783], [-4.05, 1.434, -14.646], [-4.054, -1.372, -14.664], [-2.72, 0.018, -12.905], [-5.383, 2.832, -12.903], [-0.006, 2.848, -12.739], [-0.003, 0.007, -12.77], [-3.226, -0.005, -10.826], [-4.872, 2.801, -10.826], [-1.499, 2.799, -10.837], [-6.599, -0.006, -10.836], [-8.098, 2.797, -10.557], [-3.159, 1.926, -10.232], [-4.94, -0.878, -10.23], [-1.616, 4.607, -10.084], [-6.482, 1.802, -10.084], [-8.097, -0.967, -9.948], [-3.23, 1.883, -8.248], [-4.865, -0.922, -8.247], [-1.638, 4.662, -8.125], [-6.457, 1.858, -8.125], [0.001, 1.866, -8.02], [-3.261, 0.023, -7.555], [-4.834, 2.827, -7.555], [0.001, 5.57, -7.485], [-6.444, -0.007, -7.474], [-1.652, 2.798, -7.474], [-6.465, -0.001, -5.514], [-3.247, 0.007, -5.576], [-4.851, 2.812, -5.576], [-0.0, -0.01, -5.517], [-1.633, 2.804, -5.515], [-0.0, 1.869, -4.903], [-4.845, -0.941, -4.898], [-6.464, 1.877, -4.902], [-1.633, 4.682, -4.902], [-3.253, 1.864, -4.898], [0.0, 1.87, -2.929], [-4.858, -0.935, -2.929], [-6.478, 1.87, -2.929], [-1.619, 4.675, -2.929], [-3.239, 1.87, -2.929], [-6.478, 0.0, -2.296], [-3.239, 0.0, -2.296], [-4.858, 2.805, -2.296], [0.0, 0.0, -2.296], [-1.619, 2.805, -2.296], [-6.478, 0.0, -0.316], [-3.239, 0.0, -0.316], [-4.858, 2.805, -0.316], [0.0, 0.0, -0.316], [-1.619, 2.805, -0.316], [0.0, 1.87, 0.316], [-4.858, -0.935, 0.316], [-6.478, 1.87, 0.316], [-1.619, 4.675, 0.316], [-3.239, 1.87, 0.316], [0.0, 1.87, 2.296], [-4.858, -0.935, 2.296], [-6.478, 1.87, 2.296], [-1.619, 4.675, 2.296], [-3.239, 1.87, 2.296], [-6.478, 0.0, 2.929], [-3.239, 0.0, 2.929], [-4.858, 2.805, 2.929], [0.0, 0.0, 2.929], [-1.619, 2.805, 2.929], [-6.473, -0.004, 4.902], [-3.244, -0.012, 4.908], [-4.86, 2.814, 4.906], [-0.001, 0.002, 4.885], [-1.608, 2.808, 4.887], [-0.0, 1.862, 5.535], [-4.866, -0.932, 5.576], [-6.489, 1.87, 5.523], [-1.606, 4.672, 5.537], [-3.227, 1.873, 5.502], [-3.203, 1.877, 7.463], [-6.506, 1.874, 7.486], [-0.016, 1.848, 7.491], [-1.575, 4.672, 7.496], [-4.882, -0.93, 7.572], [-3.184, 0.011, 8.08], [-4.851, 2.733, 8.077], [-6.564, 0.03, 8.15], [-1.6, 2.813, 8.176], [-8.088, -2.787, 8.231], [-4.923, -0.966, 10.267], [-4.832, 2.721, 10.045], [-3.218, -0.019, 10.042], [-6.57, 0.016, 10.133], [-1.564, 2.834, 10.12], [-8.056, -2.778, 10.188], [-3.126, 1.854, 10.828], [-1.575, 4.7, 10.89], [-6.459, 1.883, 10.931], [-8.148, -0.934, 11.076], [-4.104, -0.804, 12.864], [-4.576, 1.903, 12.962], [-1.824, 3.418, 13.22], [-1.765, 0.731, 13.055], [-6.821, -2.128, 13.231], [-6.981, 0.654, 13.277], [-0.493, 2.012, 15.311], [-3.096, -0.69, 15.389], [-0.29, 4.906, 15.012], [-3.251, 2.073, 15.252], [-5.865, -0.719, 15.382], [-1.756, 3.496, 17.384], [-7.179, -2.047, 17.384], [-4.486, 0.678, 17.353], [-4.469, 3.442, 17.297], [-1.765, 0.7, 17.425], [-7.195, 0.834, 17.158], [-3.122, 2.102, 19.418], [-0.425, 4.907, 19.42], [-5.836, -0.707, 19.363], [-3.099, -0.714, 19.527], [-0.452, 2.146, 19.543], [-5.827, 2.062, 19.415], [-1.777, 3.496, 21.646], [-7.177, -2.117, 21.486], [-4.467, 0.702, 21.523], [-4.476, 3.508, 21.503], [-1.776, 0.688, 21.632], [-7.17, 0.691, 21.545], [-3.136, 2.099, 23.648], [-0.418, 4.898, 23.654], [-5.822, -0.7, 23.573], [-3.123, -0.719, 23.708], [-0.428, 2.073, 23.703], [-5.825, 2.132, 23.572]]}}], "notes_on_the_results": {"notes": ["at electron barriers under 0.37 eV the Fermi level is inside r²SCAN's own conduction band, whose electrons may hold the barrier up", "the search could add or remove atoms at the chemical potentials given, as if from a reservoir, and the interface energy includes what that gained; had the two crystals been their only source, with pure elements left over, the same cells would give 1.40 J/m², or less if those elements reacted in turn"]}, "run_times": ["structure search with the learned potential PET-MAD, 2 runs (75 to 135 atoms): 285 to 686 s each on 16 vCPUs (AMD EPYC, Intel Xeon).", "r²SCAN relaxation in our DFT code, 2 runs (75 to 135 atoms): 125 to 135 s each on 16 vCPUs (AMD EPYC).", "r²SCAN single point in our DFT code (75 atoms): 166 s on 16 vCPUs (AMD EPYC).", "r²SCAN single point in our DFT code (135 atoms): 208 s on 16 vCPUs (AMD EPYC)."]}